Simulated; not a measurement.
{"formula": "CaY5In6", "space_group": "Immm", "property": "optical response and colour of a metal", "method": {"name": "r²SCAN", "program": "dft", "known_error": "In our tests on 21 metals, its reflectance near 633 nm missed the measured one by 4 percentage points in the median, but by 19 to 28 in copper, TiN and AuAl₂, and in an earlier test by 38 in VN."}, "notes": ["The spectrum is that of independent particles, without local fields or spin–orbit coupling. The free electrons' damping isn't calculated, but taken as 0.1 eV. The transitions between bands are smeared by 0.1 eV, and their lifetimes, which would smooth peaks and dips, are left out.", "A reflectance is a flat surface's at normal incidence, and the colour is that of its mirror reflection in daylight. They and ε are means over polarisations. The film is free-standing and has that mean ε, and the sunlight is AM1.5G. The sphere is far smaller than the wavelength, and a value for a range is a mean over photon energy.", "The lowest plasmon is taken as the first energy at which ε₁ rises through zero with an ε₂ under 2, or under 5 if that zero is sharp. The strongest peak of energy loss can lie far higher. Over 8 eV ε₁ often grazes zero, so the plasmon can be many eV wide, and another zero could have counted. Its energy hasn't been tested against measurement."], "values": {"unscreened_plasma_energy_of_free_electrons_eV": 3.52, "least_unscreened_plasma_energy_over_polarisations_eV": 3.42, "polarisation_of_plasmon_and_onset": "none, as they are those of the mean ε", "lowest_plasmon_eV": 12.28, "interband_onset_eV": null, "reflectance_percent": {"450 nm": 64, "550 nm": 61, "633 nm": 59, "650 nm": 59}, "permittivity_at_633_nm": {"ε1": -0.92, "ε2": 26}, "interband_ε2": {"0.5 eV": 15, "0.75 eV": 19, "1 eV": 37, "1.25 eV": 37, "1.5 eV": 30, "2 eV": 26, "3 eV": 10, "5 eV": 5.9}, "plasmonic_quality_−ε1/ε2_at_633_nm": 0.04, "colour_CIELAB": {"L*": 82, "a*": -1, "b*": -3, "C*": 3}, "sunlight_absorbed_by_an_opaque_piece_percent": 40, "daylight_through_a_10_nm_film_percent": 17, "width_of_hyperbolic_range_eV": 0.0, "absorption_of_a_small_sphere_in_water_um2_per_um3": {"400 to 700 nm": 14, "700 to 1350 nm": 4.1}, "mean_interband_ε2_from_800_to_2500_nm": 29}, "structure": {"cell": {"a": 5.312, "b": 7.552, "c": 15.962}, "sites": [["Ca", "2a", 0, 0, 0], ["Y", "2d", 0.5, 0, 0.5], ["Y", "4i", 0, 0, 0.3315], ["Y", "4j", 0.5, 0, 0.162], ["In", "4h", 0, 0.243, 0.5], ["In", "8l", 0, 0.2535, 0.168]], "relaxed_in": "r²SCAN", "starting_structure": "a calculated one from the Alexandria database"}, "ground_state": {"method": "r²SCAN", "program": "dft", "energy_above_hull_meV_per_atom": 15, "magnetic_order": "none"}, "notes_on_the_results": {"notes": ["The free electrons' plasma energy is 3.52 eV (3.5 along a, 3.6 along b and 3.4 along c). The mean ε₁ first rises through zero at 0.61 eV, but with an ε₂ of 19 that is too damped to count as a plasmon. The lowest zero that is sharp, or has little loss, is the plasmon at 12.28 eV.", "Up to 8 eV, the mean ε₂ of the transitions between bands has local peaks of 38 at 1.2 eV, 7.2 at 5.8 eV and 3.0 at 7.2 eV. It is already over 1 at 0.3 eV, the lowest energy that is looked at, so no onset is given. A clear window, in which it stays under 1 just above the plasmon, is looked for only where the plasmon lies under 5 eV.", "Between 0.5 and 5 eV, a small sphere of it in water absorbs with its most prominent peak at 4.47 eV, where its cross-section for each volume is 93 μm² per μm³ and ε is −2.2 + 4.7i. The sphere's plasmon needs ε₁ near −3.5 and a small ε₂.", "From 1.81 eV to 1.91 eV, ε₁ is negative for one polarisation and positive for another. But to count as hyperbolic it has to be larger in size than ε₂ in both, and no such range is 0.05 eV wide. Within that stretch it comes nearest at 1.87 eV, where ε is 0.93 + 28i along a, −0.81 + 27i along b and 0.32 + 27i along c."]}, "run_times": {"this_property": ["r²SCAN single point with independent-particle optics (12 atoms, 192 k-points, 96-point k-mesh for the optics, 192 bands, k·p interpolation between the k-points): 2.4 min on 4 vCPUs (AMD EPYC)."]}}